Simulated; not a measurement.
{"formula": "Ca4AgAu5", "space_group": "P4/mmm", "property": "relaxed structure and formation energy", "method": {"name": "r²SCAN", "program": "dft", "known_error": "On alloys and other crystals with few anions or none in our tests, it missed measured formation enthalpies by 0.05 eV per atom and volumes by 1.5% on average. Its competing phases and elements may have used any of our builds. Put on one zero, their energies agreed within 0.13 meV per atom in nine of ten, but about one magnetic run in fifty ended in another state."}, "notes": ["A learned potential took the relaxation's first steps, and DFT finished it. No distortion of lower symmetry was looked for, except any that an order of spins or orbitals brings, so the crystal may be unstable against one.", "The values with spin–orbit coupling rest on a further run, with no atom moved. All the others leave it out.", "The hull is built from a list of measured and predicted phases of these elements, in the same method. Most of those were relaxed by a learned potential and then loosely by DFT, which in a few left the potential's cell as it was.", "In our tests the cohesive energies of 22 transition metals missed by 0.4 eV per atom on average, and a compound carries its elements' errors in proportion.", "The states at the Fermi level are averaged over about 0.1 eV.", "A label such as Ca1 counts that element's sites, in the structure's order.", "The formation energy is relative to fcc Ca, fcc Ag and fcc Au.", "Our list of phases has no other structure of this formula, so none was compared."], "values": {"formation_energy_eV_per_atom": -0.695, "energy_above_hull_meV_per_atom": 55, "cohesive_energy_eV_per_atom": 3.53, "band_gap_eV": 0.0, "states_at_fermi_level_per_eV_per_atom": 0.46, "unenhanced_sommerfeld_coefficient_mJ_per_K2_per_mol_of_atoms": 1.09, "density_g_per_cm3": 9.36, "volume_Å3_per_atom": 22.22, "magnetic_order": "none", "formation_energy_with_spin_orbit_eV_per_atom": -0.692, "band_gap_with_spin_orbit_eV": 0.0, "states_at_fermi_level_with_spin_orbit_per_eV_per_atom": 0.46, "dimensions_of_bonding": 3, "is_polar": false, "nearest_neighbours_Å": {"Au–Au": 2.87, "Ag–Au": 2.93, "Ca–Au": 3.05}, "neighbours": {"Ca1": "8 Au (4 at 3.05 and 4 at 3.13 Å), 1 Ag at 3.11 Å and 5 Ca (4 at 3.61 and 1 at 3.62 Å)", "Ca2": "8 Au (4 at 3.12 and 4 at 3.13 Å) and 6 Ca (1 at 3.60, 4 at 3.61 and 1 at 3.62 Å)", "Ag": "8 Au at 2.93 Å and 2 Ca at 3.11 Å", "Au1": "8 Ca at 3.12 Å and 6 Au at 3.61 Å", "Au2": "2 Au at 2.87 and 3.48 Å, 4 Ag at 2.93 Å and 4 Ca at 3.05 Å", "Au3": "8 Ca at 3.13 Å and 6 Au (1 at 3.48 and 5 at 3.61 Å)"}, "shortest_distances_of_other_pairs_Å": {"Ag–Ag": 3.61}, "lowest_mixture_of_other_formulas": [{"formula": "Ca7Au10", "space_group": "Cmce", "share_of_atoms": 0.567, "formation_energy_eV_per_atom": -0.817, "structure_is_by_analogy": true}, {"formula": "CaAgAu", "space_group": "Pnma", "share_of_atoms": 0.3, "formation_energy_eV_per_atom": -0.579, "structure_is_by_analogy": true}, {"formula": "CaAu", "space_group": "P2_1/m", "share_of_atoms": 0.133, "formation_energy_eV_per_atom": -0.853, "structure_is_by_analogy": true}], "energy_above_that_mixture_meV_per_atom": 55}, "structure": {"cell": {"a": 3.609, "c": 17.058}, "sites": [["Ca", "2g", 0, 0, 0.1822], ["Ca", "2g", 0, 0, 0.3944], ["Ag", "1a", 0, 0, 0], ["Au", "1d", 0.5, 0.5, 0.5], ["Au", "2h", 0.5, 0.5, 0.084], ["Au", "2h", 0.5, 0.5, 0.2882]], "relaxed_in": "r²SCAN", "before_relaxation": {"source": "a calculated one from the Alexandria database", "space_group": "P4/mmm", "cell": {"a": 3.643, "c": 17.205}, "sites": [["Ca", "2g", 0, 0, 0.1824], ["Ca", "2g", 0, 0, 0.3945], ["Ag", "1a", 0, 0, 0], ["Au", "1d", 0.5, 0.5, 0.5], ["Au", "2h", 0.5, 0.5, 0.085], ["Au", "2h", 0.5, 0.5, 0.2881]]}}, "notes_on_the_results": {"notes": ["No lower state came from starting with parallel or opposed spins."]}, "run_times": {"relaxation_and_ground_state": ["The learned potential PET-MAD, first guess at the structure, which DFT may not use (10 atoms): 15 s on 4 vCPUs (AMD EPYC).", "r²SCAN single point, 11 runs: from 10 s (10 atoms, 162 k-points, light settings) to 46 s (20 atoms, 72 k-points, spin-polarised, light settings) on 4 vCPUs, summing to 3.9 min.", "r²SCAN single point (20 atoms, 81 k-points, spin-polarised, light settings): 15 s on 16 vCPUs (AMD EPYC).", "r²SCAN relaxation, 2 runs (10 atoms, 4 steps): 10 s (200 k-points) and 11 s (392 k-points) on 16 vCPUs (AMD EPYC).", "r²SCAN single point with band energies (10 atoms, 256 k-points, bands at 123 k-points): 14 s on 16 vCPUs (AMD EPYC).", "r²SCAN single point with density of states (10 atoms, 98 k-points, 784-point k-mesh for the density of states): 31 s on 4 vCPUs (Intel Xeon).", "r²SCAN+SOC single point with density of states (10 atoms, 98 k-points, 784-point k-mesh for the density of states): 28 s on 16 vCPUs (AMD EPYC).", "Together these used 39 vCPU-minutes."]}}